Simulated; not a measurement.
{"formula": "MgNb2V2O8", "space_group": "C2", "property": "magnetic ordering temperature, exchange couplings and magnons", "method": {"name": "r²SCAN linear response, with a classical Monte Carlo", "program": "The DFT code and UppASD 6.0.2", "known_error": "On insulators it came within a fifth of the measured ordering temperature for 10 of 16 in our first test, but within a quarter for only 3 of 11 in a second, where it gave 0.5 to 5 times the measured one."}, "notes": ["The spins are turned slightly, with all the electrons free to relax, and the energy is mapped on E = −Σ J e·e over pairs of unit vectors, so a positive J favours parallel spins.", "The magnons are from linear spin-wave theory without anisotropy.", "The response is on a k-mesh of 72 points, with 272 empty bands and a smearing of 0.05 eV.", "The response leaves out the U with which the crystal was relaxed.", "The Curie–Weiss temperature is much rougher than an ordering temperature, and can have the wrong sign where couplings compete.", "A coupling's neighbours are the number of such pairs that an atom of its first site has, on average.", "With the same couplings, quantum spins S would have mean-field and Curie–Weiss temperatures (S + 1)/S times as large as these classical ones.", "An element's sites are numbered as they come in the structure.", "The remaining notes are on the crystal's structure and ground state.", "In our tests on oxides, the gap in r²SCAN with a U missed measured ones by 0.5 eV on average, and was about as often too wide as too narrow.", "r²SCAN+U can choose the wrong magnetic order, or give one to a crystal that really has none."], "caution": "Some of these results are doubtful; see the notes after them.", "structure": {"cell": {"a": 6.096, "b": 13.91, "c": 4.903, "beta": 126.67}, "sites": [["Mg", "2a", 0, 0, 0], ["Nb", "2a", 0, 0.6714, 0], ["Nb", "2b", 0, 0.8417, 0.5], ["V", "2a", 0, 0.2009, 0], ["V", "2b", 0, 0.3255, 0.5], ["O", "4c", 0.2005, 0.9256, 0.4281], ["O", "4c", 0.231, 0.7211, 0.4686], ["O", "4c", 0.2479, 0.5938, 0.9977], ["O", "4c", 0.2391, 0.8, 0.976]], "relaxed_in": "r²SCAN+U (U = 1 eV on V)", "starting_structure": "a calculated one from the Materials Project"}, "values": {"neel_temperature_K": null, "mean_field_temperature_K": 354, "curie_weiss_temperature_K": -385, "model_keeps_the_order": true, "magnon_bandwidth_meV": 63, "fastest_magnon_speed_km_per_s": 23, "slowest_magnon_speed_km_per_s": 1.2, "mean_spins_with_what_they_induce_μB": {"V1": 2.89, "V2": 2.87}, "chief_couplings": [{"pair": "V1–V2", "distance_Å": 3.0, "neighbours": 2, "spins": "opposed", "J_meV": -46.9}, {"pair": "V1–V2", "distance_Å": 8.0, "neighbours": 2, "spins": "parallel", "J_meV": -0.19}, {"pair": "V1–V2", "distance_Å": 8.0, "neighbours": 2, "spins": "half opposed", "J_meV": 0.0}, {"pair": "V2–V2", "distance_Å": 4.9, "neighbours": 2, "spins": "parallel", "J_meV": -2.5}, {"pair": "V2–V2", "distance_Å": 6.1, "neighbours": 2, "spins": "opposed", "J_meV": -1.7}]}, "ground_state": {"method": "r²SCAN+U", "program": "dft", "energy_above_hull_meV_per_atom": 72, "magnetic_order": "antiferromagnetic"}, "notes_on_the_results": {"notes": ["In this calculation it is an insulator.", "All of one atom's couplings add up to: V1 +91.8, V2 +91.1 meV. In such a sum each counts as positive where it favours this order. The model fades them out between 7 and 14 Å, and each sum is of the faded ones, though the chief couplings are given whole. In the model, parallel spins lie 96 meV per spin above this order, with the structure held.", "In the model this order is stable against every small turn, so no spiral, canting or other order lies lower.", "In a classical Monte Carlo (UppASD) it orders at 36 K, against 354 K in mean field. Its couplings of over a twentieth of the strongest join the spins only into chains. The Monte Carlo's figure then rests on what little holds the order together, and on the shape of the sample that was simulated, so it isn't given as a value. Whether and where the real crystal orders would also depend on quantum fluctuations and on the anisotropy, which is left out."]}, "run_times": {"this_property": ["r²SCAN single point (26 atoms, 60 k-points, spin-polarised, light settings): 19 s on 16 vCPUs (AMD EPYC).", "r²SCAN single point with exchange couplings (26 atoms, 72 k-points, spin-polarised): 16 min on 32 vCPUs (AMD EPYC).", "UppASD, classical Heisenberg Monte Carlo temperature scan with the model's ground state and spin waves (4 spins and 260 couplings per cell, supercells of some thousands of spins): 14 s on 16 vCPUs (Intel Xeon).", "Together these used 8.6 vCPU-hours."]}}